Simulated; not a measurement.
{"formula": "WB", "space_group": "Cmcm", "property": "surface energy and work function", "of": {"face": "(0 0 1)", "termination": "half a plane of WB, with WB at 1.55 Å beneath it as cut"}, "method": {"name": "r²SCAN on a slab", "program": "dft", "known_error": "In our r²SCAN tests, work functions were 0.2 eV too low on average and up to 0.7 (37 faces of 16 crystals), and five elements' mean surface energies within 21% of measurement; compounds' are untested."}, "notes": ["The surface stress is rough: in our test on one face of a metal, it went from 0.8 to 1.9 N/m with the mesh and the thickness.", "The cut leaves half of one plane on each side, and a face that ends in a whole plane can have very different values.", "The cut breaks 44.9 W–W (2.84 to 3.16 Å), 37.4 W–B (2.32 to 2.35 Å) and 7.5 B–B (1.86 Å) bonds per nm², for the two new faces together.", "The slab is bare and stoichiometric. A learned potential (PET-OMat) chose its cut and starting positions, from which r²SCAN relaxed it. A reconstruction may have been missed, and no other thickness was tried.", "The values leave out spin–orbit coupling.", "The remaining notes are on the crystal's structure and ground state.", "A real form can lie above another if it is made at high pressure or temperature. DFT can also misrank two forms, as r²SCAN puts rutile above anatase, and hcp Co above bcc."], "values": {"surface_energy_J_per_m2": 3.51, "work_function_eV": 4.17, "tensile_surface_stress_averaged_over_directions_N_per_m": 5.2, "outer_atoms_move_out_from_slab_middle_A": {"W": -0.21, "B": -0.11}}, "structure": {"cell": {"a": 3.161, "b": 8.456, "c": 3.096}, "sites": [["W", "4c", 0, 0.1446, 0.25], ["B", "4c", 0, 0.4387, 0.25]], "relaxed_in": "r²SCAN", "starting_structure": "a calculated one from the Materials Project", "slab": {"atoms": 40, "thickness_A": 15.5, "surface_cell": {"a": 4.51, "b": 6.32, "gamma": 110.5}}}, "ground_state": {"method": "r²SCAN", "program": "dft", "energy_above_hull_meV_per_atom": 15, "magnetic_order": "none"}, "notes_on_the_results": {"notes": ["Another cut of this face gives 3.61 J/m².", "The remaining notes are on the crystal's structure and ground state.", "The crystal lies 15 meV per atom above another structure of this formula, a measured one (COD 9008954) in space group I4_1/amd."]}, "run_times": {"this_property": ["The learned potential PET-OMat, first guess at the structure, which DFT may not use (4 atoms): 7 s on 4 vCPUs (Intel Xeon).", "The learned potential PET-OMat, screening and relaxations of candidate slabs, 3 runs (at most 112 atoms): from 22 s (1 face) to 63 s (12 faces) on 16 vCPUs, summing to 1.9 min.", "r²SCAN relaxation in a fixed cell, 4 runs (cell with vacuum): from 13 s (16 atoms, 144 k-points, 5 steps) to 2.3 min (40 atoms, 48 k-points, 9 steps) on 16 vCPUs, summing to 3.3 min.", "r²SCAN single point, 5 runs: from 10 s (8 atoms, 2,268 k-points) to 1.9 min (40 atoms, 108 k-points, cell with vacuum) on 16 vCPUs, summing to 3.6 min.", "r²SCAN single point, 3 runs (4 atoms): from 14 s (6,804 k-points) to 71 s (5,184 k-points) on 4 vCPUs (AMD EPYC), summing to 1.9 min.", "Together these used 2.5 vCPU-hours.", "These runs were for 4 cuts of its faces together."]}}